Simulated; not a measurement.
{"formula": "CaPtH6", "space_group": "R-3m", "property": "spin–orbit splittings at the band edges", "method": {"name": "r²SCAN with spin–orbit coupling", "program": "dft", "known_error": "In our tests on 11 semiconductors with no atom heavier than tellurium, r²SCAN's split-off energies were typically 5% under the measured ones (in Carrier and Wei, arXiv:cond-mat/0403409), while its gaps are usually too narrow, and its spin splittings have had only one test against measurement (Sakano et al., arXiv:1205.3005)."}, "notes": ["The bands, and so the gap, were made self-consistent with spin–orbit coupling, with no atom moved.", "The crystal has an inversion, which with time reversal keeps every level twofold, so no band's spins are split.", "Coordinates of k are in the reciprocal axes of the conventional cell.", "The remaining notes are on the crystal's structure and ground state.", "The gap in r²SCAN is typically 20 to 30% too narrow, by our tests.", "With spin–orbit coupling a gap in r²SCAN is usually too narrow, so it needn't be nearer the real one than the gap without."], "caution": "The crystal's structure or ground state is in some doubt; see the notes after the results.", "values": {"r²SCAN_gap_without_the_coupling_eV": 2.64, "r²SCAN_gap_with_the_coupling_eV": 2.4, "valence_top_at": "Γ", "conduction_bottom_at": "zone-boundary point k = (0, 0.5, 1)", "valence_spin_splitting_meV": 0, "valence_spin_splitting_coefficient_α_eV_Å": 0, "conduction_spin_splitting_meV": 0, "conduction_spin_splitting_coefficient_α_eV_Å": 0}, "structure": {"cell": {"a": 4.621, "c": 12.071}, "sites": [["Ca", "3a", 0, 0, 0], ["Pt", "3b", 0, 0, 0.5], ["H", "18h", 0.1652, 0.8348, 0.2424]], "relaxed_in": "r²SCAN", "starting_structure": "a calculated one, made by putting other elements into a structure from the Materials Project or the Crystallography Open Database and relaxing it with the learned potential PET-OMat"}, "ground_state": {"method": "r²SCAN", "program": "dft", "energy_above_hull_meV_per_atom": 18, "magnetic_order": "none"}, "notes_on_the_results": {"notes": ["Without the coupling, the valence edge at Γ has three levels within 1.22 eV. With it, the second pair of levels there lies 526 meV lower than the first, and the third 1.69 eV lower. The closest fit to one threefold level has a split-off energy of 889 meV. That doesn't count as a value, since levels so far apart may be unrelated, and fit by chance.", "Without the coupling, the conduction edge isn't a threefold level that lies clear of the other bands, so it gets no split-off energy.", "The remaining notes are on the crystal's structure and ground state.", "The crystal lies 18 meV per atom above another structure of this formula, one from our own calculations in space group F-43m."]}, "run_times": {"this_property": ["r²SCAN+SOC single point with band energies (8 atoms, 5×5×5 k-mesh, with a search for the band edges over many further k-points): 5 s on 16 vCPUs (AMD EPYC)."]}}